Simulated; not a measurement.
{"formula": "IrCu6Zn10", "space_group": "P-31m", "property": "orbital make-up of the electronic states", "method": {"name": "r²SCAN, with Löwdin's projections of the states", "program": "our DFT code", "known_error": "In our tests on 61 crystals, our DFT code and VASP agreed within 0.05 eV on a centre and 1 point on a share nine times in ten, but another choice of orbitals often changes a share by 10 to 60% of itself, and typically moves a centre by 0.1 eV, or by 0.3 for an early metal's d and 0.7 for a metal's p."}, "notes": ["Our DFT code projects the states on free atoms' orbitals, made orthogonal by Löwdin's method, and our own script averages over energy, so counts and shares are approximate.", "A shell's centre is the mean energy of the middle 80% of its filled states, over all its element's atoms, and its marks are the means around their 10% and 90% points. Its count includes its share of the bonds, so a formally empty shell has one too.", "In our tests against measurement (in arXiv:1505.05245 and arXiv:2007.11150), r²SCAN put the d states of Zn and Cd 1.6 to 3.2 eV too high.", "Energies are from the Fermi level, and states are counted down to −12 eV, or −17 for Zn 3d. A shell may have gaps between its marks, so its centre is a mean and needn't be a level. Weight in a distant band can pull a mark far out, and the centre too.", "Densities of states are of both spins, and are converged to about 5%, except beside narrow peaks and in dips. Those at the Fermi level are averaged over about 0.1 eV, so beside a steep edge they take in its tail.", "These states are calculated without spin–orbit coupling, which would split Ir 5d."], "caution": "Some of these results are doubtful; see the notes after them.", "values": {"filled_shells": {"Ir 5d": {"electrons_per_atom": 8.6, "centre_eV": -2.16, "lower_mark_eV": -4.9, "upper_mark_eV": -0.7}, "Cu 3d": {"electrons_per_atom": 9.8, "centre_eV": -3.37, "lower_mark_eV": -4.5, "upper_mark_eV": -2.4}, "Zn 3d": {"electrons_per_atom": 10.0, "centre_eV": -7.65, "lower_mark_eV": -8.3, "upper_mark_eV": -7.0}}, "states_at_the_fermi_level_per_eV_per_atom": 0.31, "mean_states_per_eV_per_atom_in_ranges_from_the_fermi_level": {"−1.5 to 0 eV": 0.43, "−0.3 to 0 eV": 0.35, "0 to 0.3 eV": 0.3, "0 to 1.5 eV": 0.21}, "shares_at_the_fermi_level_percent": {"Ir 5d": 17, "Cu 3d": 11, "Zn 3d": 2, "the rest": 71}, "states_at_the_fermi_level_per_eV_per_atom_of_its_element": {"Ir 5d": 0.87, "Cu 3d": 0.092, "Zn 3d": 0.008}}, "structure": {"cell": {"a": 7.158, "c": 5.042}, "sites": [["Ir", "1a", 0, 0, 0], ["Cu", "6k", 0.362, 0, 0.1811], ["Zn", "2c", "1/3", "2/3", 0], ["Zn", "2d", "1/3", "2/3", 0.5], ["Zn", "6k", 0.2869, 0, 0.6796]], "relaxed_in": "r²SCAN", "starting_structure": "a calculated one from the Alexandria database"}, "ground_state": {"method": "r²SCAN", "program": "our DFT code", "energy_above_hull_meV_per_atom": 102, "magnetic_order": "none"}, "notes_on_the_results": {"notes": ["Within 1.5 eV of the Fermi level the density of states, per eV and atom and averaged over about 0.1 eV, is highest (0.68) at −1.25 eV. Within 1.5 eV of the Fermi level it is lowest (0.15) at +1.25 eV.", "The rest of the states lies in shells that aren't named, such as most elements' outer s, or in no orbital, as between the atoms. At the Fermi level it is so large that the named shells are a poor description. Most metals' empty p shells aren't projected on, so their neighbours' counts and shares take in part of that weight."]}, "run_times": {"this_property": ["Our DFT code, r²SCAN single point with density of states (17 atoms, 252 k-points, 1,573-point k-mesh for the density of states): 47 s on 16 vCPUs (Intel Xeon)."]}}